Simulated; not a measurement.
{"formula": "Cu2InAlSe2S2", "space_group": "P1", "property": "phonon spectrum", "method": {"name": "harmonic phonons by finite displacements in r²SCAN", "program": "The DFT code for the forces and phonopy 4.13 for the dynamical matrices, with our own scripts for the force constants, their interpolation and the sums", "known_error": "In our tests of r²SCAN on insulators without moments, the highest optical frequency at Γ, without any longitudinal shift, was typically 1.3% from the measured one (91 crystals) and the entropy at 298 K 1.2% (62), with nine in ten within about 6 and 4%, but one soft polar mode was 30% too low. Those tests had phonopy's usual interpolation, and not this one, which hasn't been tested against measurement. It's least sure for the softest sound waves, which it can make too stiff or too soft, and so for the displacements, above all in layers, chains or molecules."}, "notes": ["The force constants are from frozen waves at 8 distinct wavevectors, on a superlattice that is at least 11 Å across.", "The LO–TO splitting is from Born charges and ε∞ found by perturbation theory with r²SCAN.", "The optical frequencies at Γ are without the shift of the longitudinal modes.", "The sums over the modes are given whether or not the crystal survives to each temperature, and leave out anharmonicity and thermal expansion.", "An instability between the calculated wavevectors could be missed, as could a weak one to a uniform strain.", "The Debye temperature is that of a Debye spectrum with the same mean frequency, and can lie far from the usual one, which rests on the sound waves.", "Wavevectors q are in the reciprocal axes of the conventional cell.", "The remaining notes are on the crystal's structure and ground state.", "r²SCAN puts Cu's and Ag's filled d levels too high, so such a compound's gap is typically 0.6 to 1.1 eV too narrow, and can close."], "structure": {"cell": {"a": 5.549, "b": 5.551, "c": 6.771, "alpha": 114.16, "beta": 113.85, "gamma": 89.99}, "sites": [["Cu", "1a", 0, 0, 0], ["Cu", "1a", 0.2832, 0.7797, 0.4997], ["In", "1a", 0.7431, 0.2795, 0.4994], ["Al", "1a", 0.5016, 0.5426, 0.9993], ["Se", "1a", 0.1521, 0.1461, 0.7635], ["Se", "1a", 0.8877, 0.4157, 0.2354], ["S", "1a", 0.3633, 0.8808, 0.2343], ["S", "1a", 0.6178, 0.6704, 0.7644]], "relaxed_in": "r²SCAN", "starting_structure": "a calculated one from the Open Quantum Materials Database"}, "values": {"has_imaginary_modes": false, "highest_frequency_cm-1": 442, "optical_frequencies_at_gamma_cm-1": [67, 68, 83, 95, 98, 104, 145, 148, 169, 177, 203, 207, 218, 256, 268, 277, 304, 315, 344, 395, 419], "highest_longitudinal_frequency_at_gamma_cm-1": 442, "frequencies_at_zone_boundary_cm-1": {"q = (1/2, 1/2, 0)": [52, 54, 57, 61, 64, 72, 89, 96, 128, 144, 150, 171, 171, 195, 209, 217, 261, 268, 277, 304, 317, 352, 400, 427], "q = (1/2, 1/2, 1/2)": [53, 54, 55, 62, 65, 72, 90, 94, 129, 142, 152, 170, 173, 191, 212, 219, 259, 268, 279, 303, 314, 350, 406, 424], "q = (0, 0, 1/2)": [56, 56, 62, 62, 73, 83, 84, 88, 114, 142, 155, 161, 176, 187, 214, 224, 265, 268, 274, 301, 318, 359, 400, 433], "q = (1/2, 0, 0)": [56, 61, 64, 72, 75, 86, 98, 102, 118, 135, 149, 167, 172, 201, 206, 220, 259, 269, 272, 304, 317, 357, 405, 421], "q = (0, 1/2, 1/2)": [56, 61, 66, 71, 72, 86, 96, 103, 121, 141, 145, 166, 177, 196, 209, 221, 256, 268, 275, 309, 317, 345, 410, 422], "q = (0, 1/2, 0)": [56, 64, 66, 68, 73, 85, 94, 107, 120, 139, 146, 167, 175, 197, 200, 220, 257, 266, 279, 311, 318, 343, 406, 427], "q = (1/2, 0, 1/2)": [57, 60, 65, 72, 74, 84, 95, 99, 124, 142, 150, 169, 173, 184, 212, 221, 255, 269, 274, 308, 318, 343, 406, 429]}, "dispersion_cm-1": {"(ζ, 0, 0)": {"ζ = 0": [0, 0, 0, 67, 68, 83, 95, 98, 104, 147, 149, 169, 177, 203, 208, 220, 256, 270, 278, 307, 315, 362, 396, 422], "ζ = 1/8*": [19, 24, 38, 68, 69, 81, 93, 98, 105, 147, 149, 169, 176, 202, 208, 220, 256, 270, 277, 306, 315, 361, 397, 421], "ζ = 1/4*": [36, 44, 67, 69, 72, 80, 91, 98, 105, 145, 150, 169, 174, 202, 208, 220, 256, 271, 275, 306, 316, 359, 400, 421], "ζ = 3/8*": [49, 58, 65, 70, 76, 86, 97, 103, 106, 141, 149, 168, 172, 201, 207, 220, 258, 270, 273, 305, 317, 358, 403, 421], "ζ = 1/2": [56, 61, 64, 72, 75, 86, 98, 102, 118, 135, 149, 167, 172, 201, 206, 220, 259, 269, 272, 304, 317, 357, 405, 421]}, "(0, ζ, 0)": {"ζ = 0": [0, 0, 0, 67, 68, 83, 95, 98, 104, 145, 151, 172, 177, 203, 207, 220, 256, 268, 277, 304, 323, 345, 406, 428], "ζ = 1/8*": [19, 24, 38, 67, 68, 81, 94, 98, 105, 145, 150, 171, 177, 202, 206, 220, 256, 268, 277, 304, 323, 345, 406, 428], "ζ = 1/4*": [36, 45, 65, 68, 73, 80, 92, 97, 107, 145, 149, 170, 177, 200, 203, 220, 256, 268, 278, 306, 322, 345, 406, 427], "ζ = 3/8*": [50, 60, 66, 67, 76, 85, 94, 103, 111, 143, 147, 168, 176, 198, 201, 220, 257, 267, 279, 309, 319, 343, 407, 427], "ζ = 1/2": [56, 64, 66, 68, 73, 85, 94, 107, 120, 139, 146, 167, 175, 197, 200, 220, 257, 266, 279, 311, 318, 343, 406, 427]}, "(0, 0, ζ)": {"ζ = 0": [0, 0, 0, 67, 68, 84, 95, 98, 104, 145, 148, 175, 177, 203, 207, 222, 256, 270, 277, 304, 318, 354, 395, 433], "ζ = 1/8*": [20, 20, 34, 67, 67, 82, 93, 96, 103, 145, 149, 174, 177, 200, 209, 222, 257, 270, 277, 303, 318, 355, 396, 433], "ζ = 1/4*": [37, 37, 61, 65, 69, 79, 89, 92, 102, 146, 152, 171, 176, 194, 212, 223, 260, 270, 275, 302, 318, 357, 398, 433], "ζ = 3/8*": [51, 51, 63, 63, 74, 84, 86, 87, 106, 145, 154, 165, 176, 189, 214, 223, 263, 270, 274, 301, 318, 358, 400, 433], "ζ = 1/2": [56, 56, 62, 62, 73, 83, 84, 88, 114, 142, 155, 161, 176, 187, 214, 224, 265, 268, 274, 301, 318, 359, 400, 433]}}, "density_of_states": {"bin_width_cm-1": 25, "percent_of_modes": [0, 2, 18, 13, 4, 7, 9, 5, 9, 0, 10, 2, 8, 2, 2, 0, 6, 2]}, "mean_frequency_cm-1": 190, "mean_frequency_by_element_cm-1": {"Cu": 111, "In": 124, "Al": 313, "Se": 159, "S": 271}, "debye_temperature_of_the_mean_frequency_K": 364, "widest_gap_cm-1": 30, "branch_groups": [{"branches": 11, "range_cm-1": [0, 155], "kinetic_energy_percent": {"Cu": 45, "Se": 24, "In": 19}}, {"branches": 2, "range_cm-1": [161, 178], "kinetic_energy_percent": {"Se": 64, "Cu": 28}}, {"branches": 3, "range_cm-1": [184, 228], "kinetic_energy_percent": {"Se": 50, "In": 19, "S": 15}}, {"branches": 3, "range_cm-1": [254, 281], "kinetic_energy_percent": {"S": 73, "Se": 11}}, {"branches": 2, "range_cm-1": [301, 324], "kinetic_energy_percent": {"S": 83, "In": 10}}, {"branches": 1, "range_cm-1": [343, 365], "kinetic_energy_percent": {"Al": 78, "Se": 15}}, {"branches": 2, "range_cm-1": [395, 442], "kinetic_energy_percent": {"Al": 58, "S": 40}}], "zero_point_energy_meV_per_atom": 35.3, "vibrational_free_energy_meV_per_atom": {"50 K": 35, "100 K": 30, "200 K": 11, "298 K": -18, "600 K": -151, "1000 K": -386}, "vibrational_entropy_J_per_K_mol_atoms": {"50 K": 4.4, "100 K": 12.0, "200 K": 24.4, "298 K": 33.2, "600 K": 49.8, "1000 K": 62.4}, "isochoric_heat_capacity_J_per_K_mol_atoms": {"50 K": 7.6, "100 K": 14.6, "200 K": 20.8, "298 K": 22.8, "600 K": 24.4, "1000 K": 24.7}, "isochoric_specific_heat_at_298_K_J_per_g_K": 0.372, "mean_on_site_force_constant_N_per_m": {"Cu": 58, "In": 148, "Al": 177, "Se": 142, "S": 154}, "rms_displacement_along_one_axis_at_298_K_Å": {"Cu": 0.13, "In": 0.104, "Al": 0.096, "Se": 0.097, "S": 0.097}, "rms_displacement_along_one_axis_at_0_K_Å": {"Cu": 0.054, "In": 0.041, "Al": 0.052, "Se": 0.042, "S": 0.05}, "rms_displacement_by_axis_at_298_K_Å": {"Cu": {"a": 0.131, "b": 0.132, "c": 0.129}, "In": {"a": 0.104, "b": 0.105, "c": 0.104}, "Al": {"a": 0.097, "b": 0.097, "c": 0.095}, "Se": {"a": 0.096, "b": 0.096, "c": 0.099}, "S": {"a": 0.096, "b": 0.096, "c": 0.095}}}, "ground_state": {"method": "r²SCAN", "program": "dft", "energy_above_hull_meV_per_atom": 42, "magnetic_order": "none"}, "notes_on_the_results": {"notes": ["For the interpolation, each force constant, apart from the dipoles' part, which is summed by Ewald's method, is shared among its pair's periodic images, with weights that fall as the seventh power of their distance, and the shares are then adjusted to meet Born and Huang's conditions of rotational invariance and zero stress. That leaves the modes at the superlattice's own wavevectors as they were calculated.", "The zone's boundary is listed only where a wave doubles the cell. The softest mode there has 34% of its kinetic energy on In, 31% on Se and 30% on Cu.", "The dispersion's lines are in the reciprocal axes of the conventional cell, and run from Γ up to the wave that doubles the primitive cell. A point with * is interpolated, which is least sure for the lowest branches, and can make a real mode imaginary, or an imaginary one real. At ζ = 0 the longitudinal modes have their shift for that direction."]}, "run_times": {"this_property": ["r²SCAN single point, 226 runs: from 11 s (8 atoms, 360 k-points) to 41 s (16 atoms, 180 k-points) on 16 vCPUs, summing to 97 min.", "r²SCAN DFPT permittivity and Born charges with their ground state (8 atoms, 150 k-points, 800-point k-mesh for the density and further k-points of its own for the field's response): 3.6 min on 16 vCPUs (AMD EPYC).", "phonopy, phonon spectrum and thermal properties from given force constants (8 atoms): 4 s on 4 vCPUs (AMD EPYC).", "phonopy, phonon spectrum and thermal properties from given force constants (8 atoms): 19 s on 1 vCPU (Intel Xeon).", "phonopy, phonon density of states from given force constants (8 atoms): 8 s on 1 vCPU (Intel Xeon).", "phonopy, phonon dispersion from given force constants (8 atoms): 1 s on 1 vCPU (Intel Xeon).", "Together these used 27 vCPU-hours."]}}